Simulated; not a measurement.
{"property": "formation energy and charge levels of a defect in a 2D semiconductor or insulator", "host": "monolayer MoSe₂ (2H)", "formula": "MoSe2", "defect": "N on a site of Se beside N on a site of Se in the same plane of atoms", "symbol": "N_Se–N_Se", "series": ["Atoms on a site of Se, beside another of the same in the same plane of atoms, in monolayer MoSe₂, with what is put in changing", "Monolayers with N on the site of an anion beside N on the site of an anion in the same plane of atoms, with the host changing"], "method": "Plane-wave PAW DFT in our DFT code, on a free-standing monolayer that repeats only in its plane, with no symmetry and no vibrations. r²SCAN+rVV10 made 79 rough relaxations in a cell of 48 sites at one k-point, from different sites, remade bonds, random moves and net spins, and from the lowest neutral shapes among 120 relaxations in a learned potential. The search had no starts from the learned potential PET-MAD. In 3,051 other cases its starts gave a neutral form over 0.1 eV (4% of a typical gap) below the other first starts' in 1.0%, and such a form of another defect in 2.4%. That test covered only neutral states. r²SCAN+rVV10 relaxed the lowest few at each charge in the main cell of 108 sites at Γ, and HSE06, which has no dispersion here, relaxed the lowest few of those, and each charge's shape at the next. r²SCAN+rVV10 also tried HSE06's lowest. rev-vdW-DF2 relaxed only r²SCAN+rVV10's lowest, or failing that HSE06's. Each of these three functionals has its own lattice, which is held. Forces were brought under 0.025 eV/Å. The charges from −2 to +2 were tried. The screened hybrid is a single point on HSE06's structure. It is r²SCAN with a share of exact exchange that follows the sheet's calculated screening, from 6% at short range to 100% at long range. Spin–orbit coupling is only in the values that name it, which are single points with any moment along the normal. Each listed charge's lowest state in the main cell was tested by our DFT code's search for lower electronic states. A charged cell is corrected to a lone defect by our own form of the dielectric-slab correction (after Komsa and others, Phys. Rev. X 4, 031044), with r²SCAN+rVV10's static polarisabilities and the far atoms' potentials.", "lab_check_and_known_error": "This kind missed its lab check for levels, sites and ionisation energies, and passed it for the type of doping. The levels were measured by tunnelling in Mo and W dichalcogenides on substrates, while these sheets are free, and are themselves uncertain by 0.1 to 0.35 eV. With spin–orbit shifts added, HSE06's one-electron levels missed 21 measured depths by 0.30 eV on average (14% of the gap, against a mark of 10%), mostly by being shallower, and ordered 87% of clearly different pairs rightly. Its charge transition levels missed 12 by 0.29 eV (15%), the screened hybrid's by 0.27 (14%), and both ordered only 55% rightly. HSE06 had the measured type of doping in 24 of 26 cases, and the site, shape or spin in 10 of 14, some of them measured on thicker crystals, and two hosts' ionisation energies missed by 3% on average. Before doubtful measurements were set aside those were 25 of 29, 10 of 15 and, for three hosts, 6%. No formation energy was checked against a measurement. In r²SCAN+rVV10, and mostly in Mo and W dichalcogenides, a cell about twice as large moved formation energies and levels by 0.02 eV on average (under 1% of the mean energy or gap), though a shallow carrier's can move by 0.2. In that functional VASP repeated 49 formation energies to 0.02 eV on average (0.7% of their mean size), and 99 levels to under 0.01 eV (0.3% of the gap). In 59 cases from across this kind, a search with three times the starts found an HSE06 state that was over 0.1 eV lower (4% of a typical gap) at 10 of 195 charges, by up to 0.85 eV, though at none in a Mo or W dichalcogenide.", "definitions": "A defect counts as named while its guests stay near their sites and no other atom leaves its own by most of a bond. Other defects of the same atoms, such as swaps, weren't searched in full. Charge transition levels are thermodynamic, between the lowest shapes and spins found at each charge, and include the weakly screened energy of charging a sheet in vacuum. Of the band gaps, only the screened hybrid's and G₀W₀'s have that energy too, so a level just beyond another method's edge (a negative depth) can be inside a free sheet's gap. The screened hybrid's depths can be a few tenths of an eV too large, as its gap is mostly wider than G₀W₀'s and lacks spin–orbit coupling. A substrate or a dielectric would narrow the gap, and make donors and acceptors shallower. A carrier spreads over the cell if its mean weight on the outer half of the atoms is over 60% of that on all. A charge that is only such a carrier isn't counted, and a method that doesn't hold a charge has no value for its levels. A defect that is positive at mid-gap acts as a donor, and one that is negative as an acceptor, while a neutral one may still be a deep trap. There two charges are given where a level lies within 0.1 eV, and a neutral defect's spread carrier counts as given up. The screening length is 2π times the in-plane polarisability. One-electron levels are Kohn–Sham eigenvalues above that method's valence band, aligned by the far atoms with no charge correction. They're among the ten bands on either side of the last filled one, less those that spread over the cell. Without spin or spin–orbit coupling each holds two electrons. HSE06's solid reservoirs have r²SCAN+rVV10's cells, which are scaled to its own minimum unless they hold layers, chains or molecules. In a limit that is rich in one of the host's elements, the monolayer sets the other's, and no further compound is considered. A method in which the monolayer is unstable against its elements has no such limits. Heights count from the bent sheet, and nearest atoms are in Å from the defect's middle, with z along the normal. Moments are Hirshfeld's. A small v is a vacancy.", "notes": ["In HSE06 the level to the charge +2 lies well inside the valence band, and isn't listed.", "In HSE06 the charge -2 is stable over less than 0.15 eV, which is within the method's error."], "host_values": {"lattice_constants_Å": {"HSE06": [3.281], "r²SCAN+rVV10": [3.304], "rev-vdW-DF2": [3.304]}, "bonds_in_HSE06_Å": {"Mo–Se": [2.51]}, "band_gap_eV": {"HSE06": 1.98, "screened hybrid": 2.44, "r²SCAN+rVV10": 1.57, "rev-vdW-DF2": 1.49, "r²SCAN+rVV10 with spin–orbit coupling": 1.46, "G₀W₀ from r²SCAN, on HSE06's structure": 2.18}, "valence_band_from_the_vacuum_eV": {"HSE06": -5.72, "screened hybrid": -5.99, "r²SCAN+rVV10": -5.58, "rev-vdW-DF2": -5.53, "r²SCAN+rVV10 with spin–orbit coupling": -5.48}, "static_screening_length_in_r²SCAN+rVV10_Å": 49.5, "carriers_trapped_by_the_perfect_sheet": {"about": "In the same cells and methods, the sheet with no defect was searched for a pair of holes or of electrons that traps itself, from joined atoms and broken bonds, and in HSE06 for a single carrier, from a few distortions. A positive depth means that they are lower trapped than in the band, and a negative one that the state is metastable. No barrier to trapping was calculated, and none of this was checked against a measurement.", "states": [{"carriers": "an electron", "structure_in_HSE06": "No bond is made or broken. The largest moment is 0.53 μB, on Mo.", "transition": "(0/-1)", "below_the_conduction_band_eV": {"HSE06": -0.29, "screened hybrid": -0.07}}]}, "formation_energy_eV_per_formula_unit": {"HSE06": -2.31, "r²SCAN+rVV10": -2.05, "rev-vdW-DF2": -1.85}}, "formation_energy_when_neutral_eV": {"from N₂ gas and solid Se (P3_121)": {"HSE06": 3.61, "r²SCAN+rVV10": 2.72, "rev-vdW-DF2": 2.4}, "on the two limits": "They are lower bounds, since a guest's own compounds with the host's elements may form first, which can raise them by several eV.", "Mo-rich, with N from N₂ gas": {"HSE06": 1.3, "r²SCAN+rVV10": 0.68, "rev-vdW-DF2": 0.55}, "Se-rich, with N from N₂ gas": {"HSE06": 3.61, "r²SCAN+rVV10": 2.72, "rev-vdW-DF2": 2.4}}, "energy_to_part_it_into_its_two_neutral_defects_eV": {"HSE06": 0.17, "r²SCAN+rVV10": 0.2, "rev-vdW-DF2": 0.25}, "charge_with_the_Fermi_level_at_mid_gap": {"HSE06": "0 or -1", "screened hybrid": "0 or -1", "r²SCAN+rVV10": "0", "rev-vdW-DF2": "0"}, "charges_stable_within_the_gap": {"HSE06": [0, -1, -2], "screened hybrid": [1, 0, -1, -2]}, "charge_transition_levels": [{"transition": "(+1/0)", "from_the_vacuum_eV": {"HSE06": -5.83, "screened hybrid": -5.83, "r²SCAN+rVV10": -5.79, "rev-vdW-DF2": -5.8, "r²SCAN+rVV10 with spin–orbit coupling": -5.78}, "above_the_valence_band_eV": {"HSE06": -0.1, "screened hybrid": 0.16, "r²SCAN+rVV10": -0.21, "rev-vdW-DF2": -0.26, "r²SCAN+rVV10 with spin–orbit coupling": -0.3}, "below_the_conduction_band_eV": {"HSE06": 2.08, "screened hybrid": 2.28, "r²SCAN+rVV10": 1.78, "rev-vdW-DF2": 1.76, "r²SCAN+rVV10 with spin–orbit coupling": 1.76}}, {"transition": "(0/-1)", "from_the_vacuum_eV": {"HSE06": -4.68, "screened hybrid": -4.69, "r²SCAN+rVV10": -4.66, "rev-vdW-DF2": -4.65, "r²SCAN+rVV10 with spin–orbit coupling": -4.66}, "above_the_valence_band_eV": {"HSE06": 1.04, "screened hybrid": 1.29, "r²SCAN+rVV10": 0.92, "rev-vdW-DF2": 0.88, "r²SCAN+rVV10 with spin–orbit coupling": 0.82}, "below_the_conduction_band_eV": {"HSE06": 0.94, "screened hybrid": 1.14, "r²SCAN+rVV10": 0.65, "rev-vdW-DF2": 0.61, "r²SCAN+rVV10 with spin–orbit coupling": 0.64}}, {"transition": "(-1/-2)", "from_the_vacuum_eV": {"HSE06": -3.79, "screened hybrid": -3.8, "r²SCAN+rVV10": -3.8, "rev-vdW-DF2": -3.82, "r²SCAN+rVV10 with spin–orbit coupling": -3.8}, "above_the_valence_band_eV": {"HSE06": 1.93, "screened hybrid": 2.18, "r²SCAN+rVV10": 1.78, "rev-vdW-DF2": 1.71, "r²SCAN+rVV10 with spin–orbit coupling": 1.68}, "below_the_conduction_band_eV": {"HSE06": 0.04, "screened hybrid": 0.25, "r²SCAN+rVV10": -0.21, "rev-vdW-DF2": -0.22, "r²SCAN+rVV10 with spin–orbit coupling": -0.22}}], "agreement_of_the_methods": "HSE06, r²SCAN+rVV10 and rev-vdW-DF2 agree on the sign of the formation energy from the elements, and span 1.21 eV, or 34% of the largest. HSE06, screened hybrid, r²SCAN+rVV10 and rev-vdW-DF2 agree on its charge at mid-gap, though a level lies close to there. From the vacuum, the 4 functionals' (+1/0) levels span 0.04 eV, or 2% of HSE06's gap. From the vacuum, the 4 functionals' (0/-1) levels span 0.04 eV, or 2% of HSE06's gap. From the vacuum, the 4 functionals' (-1/-2) levels span 0.03 eV, or 2% of HSE06's gap.", "states": [{"charge": 1, "method": "HSE06", "net_spin_μB": 1, "structure": "One N lies 0.85 Å inwards and 0.06 Å sideways from a site of Se, with 3 Mo at 1.96 and 1.98 (×2) Å. One N lies 0.85 Å inwards and 0.06 Å sideways from a site of Se, with 3 Mo at 1.97 (×2) and 1.99 Å. The two sites are 3.28 Å apart, in one plane of atoms. The N and the other N are 3.16 Å apart.", "largest_moments_μB": ["N 0.19", "N 0.19", "Mo 0.14", "Mo -0.12", "Mo 0.12", "Mo 0.11", "Mo 0.09"], "Bader_charges_e": ["N -1.16", "N -1.16"], "one_electron_levels_in_the_gap_eV": {"HSE06": ["0.73: up, empty, 49% on Mo, 35% on Se, 16% on N", "0.41: down, empty, 48% on Mo, 31% on Se, 21% on N", "0.93: down, empty, 45% on Mo, 37% on Se, 18% on N", "1.82: down, empty, 82% on Mo, 16% on Se"], "r²SCAN+rVV10 with spin–orbit coupling": ["0.06: empty", "0.38: empty", "0.50: empty"]}, "charge_correction_eV": 0.69, "nearest_atoms": ["N 0.79 -1.37 0.67", "N -0.79 1.37 0.67", "Mo 0.82 -3.16 -0.14", "Mo -2.33 2.29 -0.14", "Mo 0.72 2.30 -0.19", "Mo 2.36 -0.53 -0.19", "Mo -0.69 -0.40 -0.22", "Se 0.83 -1.43 -2.02", "Se -0.82 1.44 -2.03", "Se 2.32 1.34 1.52", "Se -2.33 -1.35 1.51", "Se -3.99 1.41 1.58", "Se 4.00 -1.40 1.55", "Se 0.79 4.16 1.55", "Se -0.78 -4.17 1.58", "Se -2.41 4.18 1.56", "Se 2.42 -4.18 1.56", "Mo -2.45 -3.29 -0.06", "Mo -4.08 -0.48 -0.06"]}, {"charge": 0, "method": "HSE06", "net_spin_μB": 0, "structure": "One N lies 0.81 Å inwards and 0.08 Å sideways from a site of Se, with 3 Mo at 1.96, 1.98 and 2.01 Å. One N lies 0.81 Å inwards and 0.08 Å sideways from a site of Se, with 3 Mo at 1.96, 1.98 and 2.00 Å. The two sites are 3.28 Å apart, in one plane of atoms. The N and the other N are 3.12 Å apart.", "Bader_charges_e": ["N -1.19", "N -1.19"], "one_electron_levels_in_the_gap_eV": {"HSE06": ["0.03: filled, 60% on Mo, 28% on Se, 12% on N", "0.92: empty, 47% on Mo, 36% on Se, 17% on N"], "r²SCAN+rVV10 with spin–orbit coupling": ["0.53 (×2): empty"]}, "nearest_atoms": ["N 0.78 -1.35 0.71", "N -0.78 1.35 0.71", "Mo -0.66 -0.38 -0.19", "Mo 0.83 -3.14 -0.14", "Mo -2.31 2.28 -0.14", "Mo 2.36 -0.52 -0.20", "Mo 0.73 2.31 -0.20", "Se -0.81 1.44 -2.03", "Se 0.85 -1.42 -2.03", "Se 2.31 1.33 1.52", "Se -3.97 1.42 1.58", "Se -0.76 -4.14 1.58", "Se -2.33 -1.34 1.51", "Se 3.99 -1.38 1.55", "Se 0.80 4.15 1.54", "Se -2.39 4.17 1.55", "Se 2.42 -4.16 1.55", "Mo -4.07 -0.47 -0.05", "Mo -2.45 -3.29 -0.05"], "next_states_found": [{"higher_by_eV": {"HSE06": 0.28}, "net_spin_μB": 2, "structure": "One N lies 0.82 Å inwards and 0.06 Å sideways from a site of Se, with 3 Mo at 1.96, 1.99 and 2.02 Å. One N lies 0.82 Å inwards and 0.06 Å sideways from a site of Se, with 3 Mo at 1.96, 1.99 and 2.03 Å. The two sites are 3.28 Å apart, in one plane of atoms. The N and the other N are 3.16 Å apart."}]}, {"charge": -1, "method": "HSE06", "net_spin_μB": 1, "structure": "One N lies 0.78 Å inwards and 0.08 Å sideways from a site of Se, with 3 Mo at 1.99 Å. One N lies 0.78 Å inwards and 0.08 Å sideways from a site of Se, with 3 Mo at 1.99 Å. The two sites are 3.28 Å apart, in one plane of atoms. The N and the other N are 3.12 Å apart.", "largest_moments_μB": ["N 0.14", "N 0.14", "Se 0.10", "Mo 0.09", "Mo 0.09", "Mo 0.07", "Mo 0.07"], "Bader_charges_e": ["N -1.20", "N -1.20"], "one_electron_levels_in_the_gap_eV": {"HSE06": ["0.53: up, filled, 47% on Mo, 35% on Se, 18% on N", "0.24: down, filled, 50% on Mo, 30% on Se, 21% on N", "1.17: down, empty, 45% on Mo, 36% on Se, 19% on N"], "r²SCAN+rVV10 with spin–orbit coupling": ["0.15: filled", "0.49: filled", "0.75: empty"]}, "charge_correction_eV": 0.74, "nearest_atoms": ["N 0.78 -1.35 0.73", "N -0.78 1.35 0.73", "Mo 0.71 2.29 -0.19", "Mo 0.82 -3.13 -0.15", "Mo -2.31 2.27 -0.15", "Mo 2.34 -0.53 -0.19", "Mo -0.68 -0.39 -0.23", "Se 0.84 -1.42 -2.03", "Se -0.81 1.43 -2.03", "Se 2.31 1.33 1.52", "Se -2.30 -1.33 1.53", "Se 3.98 -1.38 1.55", "Se 0.79 4.14 1.55", "Se -3.96 1.42 1.57", "Se -0.75 -4.14 1.57", "Se -2.40 4.16 1.55", "Se 2.40 -4.16 1.55", "Mo -2.43 -3.29 -0.06", "Mo -4.06 -0.46 -0.06"]}, {"charge": -2, "method": "HSE06", "net_spin_μB": 0, "structure": "One N lies 0.76 Å inwards and 0.08 Å sideways from a site of Se, with 3 Mo at 1.98 (×2) and 2.04 Å. One N lies 0.76 Å inwards and 0.08 Å sideways from a site of Se, with 3 Mo at 1.98 (×2) and 2.04 Å. The two sites are 3.28 Å apart, in one plane of atoms. The sheet bends by 0.1 Å across the cell. The N and the other N are 3.12 Å apart.", "Bader_charges_e": ["N -1.21", "N -1.21"], "one_electron_levels_in_the_gap_eV": {"HSE06": ["0.26: filled, 54% on Mo, 30% on Se, 17% on N", "0.76: filled, 46% on Mo, 35% on Se, 19% on N"], "r²SCAN+rVV10 with spin–orbit coupling": ["0.22 (×2): filled", "0.68 (×2): filled"]}, "charge_correction_eV": 2.94, "nearest_atoms": ["N 0.78 -1.35 0.75", "N -0.78 1.35 0.75", "Mo 0.69 2.27 -0.18", "Mo 2.31 -0.54 -0.18", "Mo 0.81 -3.12 -0.15", "Mo -2.29 2.26 -0.16", "Mo -0.70 -0.40 -0.28", "Se 0.83 -1.41 -2.05", "Se -0.80 1.42 -2.05", "Se -2.27 -1.31 1.53", "Se 2.31 1.34 1.52", "Se 3.98 -1.38 1.55", "Se 0.80 4.13 1.55", "Se -2.40 4.15 1.56", "Se 2.39 -4.15 1.56", "Se -3.96 1.43 1.56", "Se -0.74 -4.14 1.56", "Mo -2.41 -3.27 -0.08", "Mo -4.04 -0.45 -0.08"]}], "run_times": ["r²SCAN+rVV10 single point in our DFT code (48 atoms): 16 s on 4 vCPUs (AMD EPYC).", "r²SCAN+rVV10 rough relaxations of the search, up to eight in turn, in our DFT code, 17 runs (48 atoms): 29 to 1,355 s each on 4 vCPUs (AMD EPYC, AMD EPYC 9755, Intel Xeon).", "relaxations with a learned potential, and not DFT (48 atoms): 10 s on one shared H100.", "r²SCAN+rVV10 single point in our DFT code, 7 runs (108 atoms): 47 to 180 s each on 16 vCPUs (AMD EPYC, AMD EPYC 9755, Intel Xeon 6975P-C).", "r²SCAN+rVV10 relaxation in our DFT code, 8 runs (108 atoms): 135 to 367 s each on 16 vCPUs (AMD EPYC 9755).", "HSE06 single point in our DFT code (108 atoms): 20 s on one H200.", "HSE06 relaxation in our DFT code, 7 runs (108 atoms): 15 to 23 s each on one H100.", "HSE06 search for a lower electronic state in our DFT code, 5 runs (108 atoms): 60 to 265 s each on one H100.", "r²SCAN+rVV10 search for a lower electronic state in our DFT code, 5 runs (108 atoms): 587 to 1,417 s each on 16 vCPUs (AMD EPYC 9755).", "screened hybrid single point in our DFT code (108 atoms): 43 s on one H200.", "screened hybrid single point with a search for a lower electronic state in our DFT code, 5 runs (108 atoms): 60 to 134 s each on one H100.", "rev-vdW-DF2 single point in our DFT code (108 atoms): 37 s on 16 vCPUs (AMD EPYC).", "rev-vdW-DF2 relaxation with a search for a lower electronic state in our DFT code, 5 runs (108 atoms): 128 to 437 s each on 16 vCPUs (AMD EPYC 9755).", "r²SCAN+rVV10 spin–orbit single point in our DFT code (108 atoms): 20 s on one H200.", "r²SCAN+rVV10 spin–orbit single point with a search for a lower electronic state in our DFT code, 5 runs (108 atoms): 23 to 54 s each on one H100."]}